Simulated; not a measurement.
{"formula": "Cu5(SeO3)4Cl2", "space_group": "P2_1/c", "property": "Bader charges", "method": {"name": "r²SCAN+U (U = 3 eV on Cu), with Bader's analysis of the density", "program": "our DFT code", "known_error": "In our tests on over 100 crystals, our DFT code's and VASP's mean charges of an element differed by 0.01 e in the median, and by about 0.3 e at most, in perchlorates, where our DFT code's match a calculation with all the electrons."}, "notes": ["Sites are numbered by element in the order of the structure's list, and are given only where an element's atoms differ by 0.05 e or more.", "A Bader charge is not an oxidation state: in a salt it's usually smaller, and in an alloy it also counts how the atoms share the space.", "Our own script averages the atoms' charges, and gives any maximum of the density on a bond between two like atoms of a non-metal or metalloid to those atoms.", "The remaining notes are on the crystal's structure and ground state.", "In our tests on ten oxides and oxychlorides of divalent Cu, the gap in r²SCAN with a U missed measured ones by 0.4 eV on average, and was from 1.0 too narrow to 0.4 too wide.", "r²SCAN+U can choose the wrong magnetic order, or give one to a crystal that really has none."], "structure": {"cell": {"a": 10.939, "b": 8.323, "c": 7.563, "beta": 90.82}, "sites": [["Cu", "2a", 0, 0, 0], ["Cu", "4e", 0.1324, 0.1283, 0.6587], ["Cu", "4e", 0.3584, 0.5034, 0.9234], ["Se", "4e", 0.1214, 0.6867, 0.8347], ["Se", "4e", 0.3197, 0.0962, 0.0054], ["Cl", "4e", 0.4632, 0.6188, 0.1578], ["O", "4e", 0.002, 0.7335, 0.4593], ["O", "4e", 0.0223, 0.5358, 0.7607], ["O", "4e", 0.1974, 0.0339, 0.8817], ["O", "4e", 0.2, 0.5933, 0.9998], ["O", "4e", 0.2809, 0.2114, 0.5652], ["O", "4e", 0.2851, 0.511, 0.689]], "relaxed_in": "r²SCAN+U (U = 3 eV on Cu)", "starting_structure": "a measured one from the Crystallography Open Database"}, "values": {"mean_charges_e": {"Cu": 1.23, "Se": 2.09, "Cl": -0.57, "O": -1.12}, "charges_of_unlike_sites_e": {"Cu1": 1.29, "Cu2": 1.26, "Cu3": 1.17, "O1": -1.11, "O2": -1.09, "O3": -1.13, "O4": -1.1, "O5": -1.15, "O6": -1.12}, "mean_basin_volumes_Å3": {"Cu": 10.9, "Se": 15.6, "Cl": 30.4, "O": 13.9}}, "ground_state": {"method": "r²SCAN+U", "program": "our DFT code", "energy_above_hull_meV_per_atom": 0, "magnetic_order": "antiferromagnetic"}, "run_times": {"this_property": ["Our DFT code, r²SCAN+U single point with Bader charges (46 atoms, 60 k-points, spin-polarised): 4.4 min on 16 vCPUs (Intel Xeon)."]}}